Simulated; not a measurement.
{"formula": "RbAu(SeO4)2", "space_group": "P-1", "property": "spin–orbit splittings at the band edges", "method": {"name": "r²SCAN with spin–orbit coupling", "program": "dft", "known_error": "In our tests on 11 semiconductors with no atom heavier than tellurium, r²SCAN's split-off energies were typically 5% under the measured ones (in Carrier and Wei, arXiv:cond-mat/0403409), while its gaps are usually too narrow, and its spin splittings have had only one test against measurement (Sakano et al., arXiv:1205.3005)."}, "notes": ["The bands, and so the gap, were made self-consistent with spin–orbit coupling, with no atom moved.", "The crystal has an inversion, which with time reversal keeps every level twofold, so no band's spins are split.", "Coordinates of k are in the reciprocal axes of the conventional cell.", "The remaining notes are on the crystal's structure and ground state.", "In our tests on compounds of Rh, Ir, Pd, Pt or Au with oxygen or a halogen, the gap in r²SCAN was typically 30 to 50% narrower than HSE06's, which may itself be too wide."], "caution": "The crystal's structure or ground state is in some doubt; see the notes after the results.", "structure": {"cell": {"a": 4.341, "b": 5.238, "c": 9.202, "alpha": 75.28, "beta": 87.47, "gamma": 73.62}, "sites": [["Rb", "1a", 0, 0, 0], ["Au", "1g", 0, 0.5, 0.5], ["Se", "2i", 0.4452, 0.6242, 0.7356], ["O", "2i", 0.2026, 0.7381, 0.5775], ["O", "2i", 0.216, 0.6039, 0.3074], ["O", "2i", 0.3089, 0.4431, 0.8786], ["O", "2i", 0.5106, 0.8999, 0.7573]], "relaxed_in": "r²SCAN", "starting_structure": "a calculated one from the Alexandria database"}, "values": {"r²SCAN_gap_without_the_coupling_eV": 2.34, "r²SCAN_gap_with_the_coupling_eV": 2.39, "valence_top_at": "zone-boundary point k = (0.5, 0.5, 0)", "conduction_bottom_at": "near k = (0.22, 0.14, 0.42)", "valence_spin_splitting_meV": 0, "valence_spin_splitting_coefficient_α_eV_Å": 0, "conduction_spin_splitting_meV": 0, "conduction_spin_splitting_coefficient_α_eV_Å": 0}, "ground_state": {"method": "r²SCAN", "program": "dft", "energy_above_hull_meV_per_atom": 13, "magnetic_order": "none"}, "notes_on_the_results": {"notes": ["Without the coupling, neither edge is a threefold level that lies clear of the other bands, so no split-off energy is given.", "The remaining notes are on the crystal's structure and ground state.", "The crystal lies 13 meV per atom above another structure of this formula, a measured one (COD 1510266) in space group C2/m."]}, "run_times": {"this_property": ["r²SCAN+SOC single point with band energies (12 atoms, 48 k-points, with a search for the band edges over many further k-points): 13 s on 16 vCPUs (Intel Xeon)."]}}